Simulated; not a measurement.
{"subject": "A step of wet etching: the Si–H bond of SiH₂(GeH₃)–H, attacked in water by peracetic acid with HF, as an oxidant, with 3 further water molecules", "context": "The cluster is a free molecule that stands for one site of SiGe, with no lattice to hold it. The etchant is met in mixtures of HF, H₂O₂ and acetic acid. Clusters and etchants are crossed systematically, so this needn't be a workable etch, and one step's rate isn't a film's etch rate.", "cluster_smiles": "[GeH3][SiH2:1][H:2]", "etchant_smiles": "[OH:3][O:4]C(C)=O.F", "numbered_atoms": "1 is the centre, 2 leaves it, and 3 or an atom like it attacks, and parts from 4. Protons on N, O, S and halogens are free to move, so the names are of the starting forms.", "total_charge": 0, "method": {"search": "A learned potential (OrbMol-v2), with a correction for the solvent that we fitted to DFT, searched at random for the complexes, intermediates and saddles, with protons passing directly or by way of the other molecules. It kept only paths on which the named etchant breaks the named bond, though a water may bind the centre too, and which leave the cluster's other bonds whole. So an attack by another of the molecules, on another bond or on a capping group may be faster. Most of that search ran on a quicker network that we taught to copy the potential, which then refined the lowest. A further search sought only a 1,2-shift, in which the oxidant's O binds one end of the bond, and the other end moves on to it as the oxidant splits. All structures are closed shells, so no path by way of radicals, or of the solid's own electrons and holes, was searched.", "structures_and_vibrations": "B3LYP-D4 in PySCF, in a C-PCM continuum of water with SMD's radii (but at least 2 Å for metals), then converged the lowest candidates, followed each saddle downhill to both its ends by relaxations in short steps, and gave the vibrations, by differences of its forces. Its basis is def2-SVP on H to F, and def2-TZVP on heavier atoms without the main groups' f functions, with diffuse functions on N, chalcogens and halogens. Every structure, vibration and energy here is from DFT or beyond. ", "energies": "Final energies are single points by PySCF, in the def2-TZVPD basis with density fitting, in SMD's continuum of water at 25 °C, with SMD18's radii for Br and I and at least 2 Å for each metal. Elements past Kr have def2's scalar-relativistic core potentials, and there is no other relativity, no spin–orbit coupling and no counterpoise correction. The second continuum is C-PCM, with 1.2 times the van der Waals radii (1.32 Å for H, and at least 2.4 Å for metals) and no surface tensions. The values in a vacuum are on the same structures. There most ions with two or more negative charges don't bind their last electrons, which only the basis holds in. CCSD(T) is a composite estimate of its basis limit in a vacuum, with ωB97M-V's solvation energy added: Hartree–Fock in quadruple zeta, MP2's correlation extrapolated from triple and quadruple zeta (both by PySCF), and Psi4's DLPNO-CCSD(T) less its local MP2 in triple zeta, with its normal cut-offs, but for a tight one on pairs and looser ones on triples. The bases are jun-cc-pV(n+d)Z for H, B to F and Al to Cl, cc-pwCVnZ for the d block, and aug-cc-pwCVnZ less its highest diffuse shell for the heavier p block, with core potentials from Cu on. The d block's outer cores and the heavier p block's d shells are correlated, and other cores are frozen. On 14 small reactions of ours, the local approximation was 0.014 eV (0.6% of their mean size) from canonical CCSD(T) on average, and at most 0.04 eV (3%), and bound every complex a little too weakly.", "charges_and_bond_orders": "Charges, Wiberg's bond orders (both in intrinsic atomic orbitals) and frontier levels are ωB97M-V's in SMD. Atoms are numbered by their lines in that point's own structure, and angles are in degrees.", "free_energies": "A free energy adds to each method's energy the zero-point and thermal terms of a rigid rotor and harmonic oscillator, with Grimme's free-rotor entropy for soft modes, at 1 mol/L. Each state is the lowest arrangement that was found for it, with no symmetry number or entropy of conformers, so values are for one bond. Changes of conformer and of hydrogen bonds, the moves of protons away from an intermediate's centre or within the reactants' and products' complexes, and a metal's uptake of water are all taken to be fast.", "barriers_and_rates": "The barrier is the largest rise in free energy along the path, from the separate reactants, their complex, or any intermediate that is reached before that rise's top. B3LYP-D4, with estimated thermal terms, judges which minima off the path are so reached. But where such a minimum seemed deep enough to raise the barrier, and its way in lay within about 30 kJ/mol of that top, ωB97M-V at 25 °C settles it for all methods. Every method's barrier is along the path that is lowest by ωB97M-V, which needn't be its own lowest. Rates are Eyring's, with no tunnelling or recrossing. The continuum is that of pure water at 25 °C at every temperature, which is a rough stand-in for a hot or concentrated bath, and its own entropy is counted in the energy. Bringing molecules together costs a gas's entropy here, so a barrier from the separate reactants probably grows too fast with temperature, by roughly 15 kJ/mol in 100 K, and these rates give no reliable activation energy."}, "known_errors": "These calculations missed their check against measurements, in every method. On 31 measured rates of molecules in water, ωB97M-V's barriers are 13 kJ/mol (17%) off on average, which is over a hundredfold in rate. It orders 49 of 53 clearly different pairs of molecules' rates rightly, but its differences are about as far off as the measured ones are large. Against 19 etch rates of Si, Ge and their compounds, each taken as one site's barrier, it's 27 kJ/mol (30%) off, and orders only 16 of 21 clear pairs rightly, so it doesn't predict selectivities. Its 22 activation energies are 30 kJ/mol (51%) too low on average. No molecule tested an oxidation, fluoride's attack on Si, or any bond of Si or Ge but Si–O, and nothing tested HfO₂, ZrO₂, a low-k film or any III–V compound but AlN. For Si–Si and Si–H bonds, ωB97M-V's barriers are 4 kJ/mol (5%) off on average against five etch rates of silicon, in baths with no oxidant. In our oxidations by peroxides, ωB97M-V is on average 14 kJ/mol (about 12% of the barrier) above CCSD(T) at 100 highest saddles whose O–O is over 1.7 Å, by up to 49, but on average level with it at 292 shorter ones. So a barrier with a long O–O is probably too high, and its choice between two mechanisms with unlike O–O lengths is unreliable. The products' complex is the lowest oxidised form that was found, which may lie further steps beyond the last saddle. In our own tests, three new searches in place of the one, with an earlier and less thorough way of following them up, moved 102 barriers by 4 kJ/mol (6%) on average, 13 of them by over 10, and by at most 26. Converging and vibrating the structures again in a triple-zeta basis on every atom moved 21 smaller cases' barriers by 1.2 kJ/mol (1.4%) on average, and by at most 4. The forces leave out the grid's response. Adding it, on a finer grid, moved 34 structures' free energies by 0.3 kJ/mol on average (0.4% of a typical barrier), and by at most 3.", "separate_reactants": {"about": "The zero of every level is the cluster alone at 1 mol/L, and the etchant together with its waters at 1 mol/L, each in the continuum. That leaves out the coming together of C₂H₄O₃ and HF from a dilute bath, whose free energy is +7 kJ/mol by ωB97M-V at 1 mol/L, from three waters round each.", "cluster": {"centre": "Si1", "centre's_charge": 0.43, "centre's_neighbours": [{"atoms": "Si1–H3", "group": "H, which leaves", "length_ang": 1.486, "bond_order": 0.96, "charge": -0.13}, {"atoms": "Si1–Ge2", "group": "GeH₃", "length_ang": 2.39, "bond_order": 1.01, "charge": 0.23, "angle_from_the_leaving_atom": 110}, {"atoms": "Si1–H4", "group": "H", "length_ang": 1.486, "bond_order": 0.96, "charge": -0.13, "angle_from_the_leaving_atom": 109}, {"atoms": "Si1–H5", "group": "H", "length_ang": 1.486, "bond_order": 0.96, "charge": -0.13, "angle_from_the_leaving_atom": 109}], "highest_filled_eV": -10.049, "lowest_empty_eV": 1.314}, "etchant_with_its_waters": {"molecules": "C₂H₄O₃ + HF + 3 H₂O", "highest_filled_eV": -11.069}}, "mechanism": "oxidation in several steps", "lowest_path_found": [{"point": "the reactants' complex", "molecules": "C₂H₄O₃ + GeSiH₆ + HF + 3 H₂O", "free_energy_at_25_C_kJ_per_mol": {"ωB97M-V": 25.5, "PBE0-D3(BJ)": 23.8, "r²SCAN-D4": 26.2, "LC-ωPBE-D3(BJ)": 23.2, "ωB97M-V in C-PCM": 33.4}, "energy_without_thermal_terms_by_ωB97M-V_kJ_per_mol": -21.1, "centre": "Si2", "centre's_charge": 0.43, "centre's_neighbours": [{"atoms": "Si2–H3", "group": "H, which leaves", "length_ang": 1.488, "bond_order": 0.96, "charge": -0.13}, {"atoms": "Si2–Ge1", "group": "GeH₃", "length_ang": 2.389, "bond_order": 1.01, "charge": 0.22, "angle_from_the_leaving_atom": 109}, {"atoms": "Si2–H16", "group": "H", "length_ang": 1.485, "bond_order": 0.96, "charge": -0.13, "angle_from_the_leaving_atom": 108}, {"atoms": "Si2–H17", "group": "H", "length_ang": 1.483, "bond_order": 0.96, "charge": -0.13, "angle_from_the_leaving_atom": 108}]}, {"point": "held point 1", "what": "No clearly lower saddle was found for this part, in which Si2–O4 forms, while H22 moves from O4 to F9. So B3LYP-D4 held that bond at a series of lengths, and relaxed each structure from its neighbour, starting from an arrangement that the learned potential had searched for. All of that scan lies under a minimum with the bond whole, in another arrangement, so this is that minimum, with the bond held. Any barrier between the two arrangements isn't counted.", "scan's_lengths_ang": [2.05, 2.07, 2.23, 2.38, 2.54], "scan's_B3LYP-D4_energies_above_a_minimum_with_the_bond_whole_kJ_per_mol": [-17.0, -18.0, -26.7, -34.1, -41.6], "free_energy_at_25_C_kJ_per_mol": {"ωB97M-V": 101.3, "PBE0-D3(BJ)": 94.7, "r²SCAN-D4": 92.0, "LC-ωPBE-D3(BJ)": 103.5, "ωB97M-V in C-PCM": 103.8}, "energy_without_thermal_terms_by_ωB97M-V_kJ_per_mol": 55.7, "note": "By ωB97M-V, with the thermal terms, it lies under a neighbouring minimum, and so is no barrier from that side.", "centre": "Si2", "centre's_charge": 0.62, "centre's_neighbours": [{"atoms": "Si2–H3", "group": "H, which leaves", "length_ang": 1.491, "bond_order": 0.89, "charge": -0.18}, {"atoms": "Si2–Ge1", "group": "GeH₃", "length_ang": 2.483, "bond_order": 0.83, "charge": 0.06, "angle_from_the_leaving_atom": 96}, {"atoms": "Si2–O4", "group": "O(O)", "length_ang": 2.031, "bond_order": 0.29, "charge": -0.52, "hydrogen_bonds_accepted": 1, "angle_from_the_leaving_atom": 78}, {"atoms": "Si2–H16", "group": "H", "length_ang": 1.486, "bond_order": 0.92, "charge": -0.17, "angle_from_the_leaving_atom": 120}, {"atoms": "Si2–H17", "group": "H", "length_ang": 1.487, "bond_order": 0.92, "charge": -0.18, "angle_from_the_leaving_atom": 121}]}, {"point": "intermediate 1", "what": "an adduct", "molecules": "GeSiC₂H₉O₃⁻ + HF + H₃O⁺ + 2 H₂O", "free_energy_at_25_C_kJ_per_mol": {"ωB97M-V": 101.5, "PBE0-D3(BJ)": 94.9, "r²SCAN-D4": 92.1, "LC-ωPBE-D3(BJ)": 103.6, "ωB97M-V in C-PCM": 103.9}, "energy_without_thermal_terms_by_ωB97M-V_kJ_per_mol": 55.7, "centre": "Si2", "centre's_charge": 0.62, "centre's_neighbours": [{"atoms": "Si2–H3", "group": "H, which leaves", "length_ang": 1.491, "bond_order": 0.89, "charge": -0.18}, {"atoms": "Si2–Ge1", "group": "GeH₃", "length_ang": 2.483, "bond_order": 0.83, "charge": 0.06, "angle_from_the_leaving_atom": 96}, {"atoms": "Si2–O4", "group": "O(O)", "length_ang": 2.031, "bond_order": 0.29, "charge": -0.52, "hydrogen_bonds_accepted": 1, "angle_from_the_leaving_atom": 78}, {"atoms": "Si2–H16", "group": "H", "length_ang": 1.486, "bond_order": 0.92, "charge": -0.17, "angle_from_the_leaving_atom": 120}, {"atoms": "Si2–H17", "group": "H", "length_ang": 1.487, "bond_order": 0.92, "charge": -0.18, "angle_from_the_leaving_atom": 121}]}, {"point": "saddle 1", "what": "Between the two ends of its descents, H3–O4 forms, Si2–H3 breaks and O4–O5 breaks.", "unstable_mode_per_cm": "587i", "that_mode_mostly_changes": ["H3–O4", "O4–O5"], "free_energy_at_25_C_kJ_per_mol": {"ωB97M-V": 139.6, "PBE0-D3(BJ)": 121.3, "r²SCAN-D4": 96.5, "LC-ωPBE-D3(BJ)": 158.2, "ωB97M-V in C-PCM": 146.8}, "energy_without_thermal_terms_by_ωB97M-V_kJ_per_mol": 93.2, "centre": "Si2", "centre's_charge": 0.72, "centre's_neighbours": [{"atoms": "Si2–H3", "group": "H, which leaves", "length_ang": 1.554, "bond_order": 0.67, "charge": -0.14}, {"atoms": "Si2–Ge1", "group": "GeH₃", "length_ang": 2.478, "bond_order": 0.82, "charge": 0.09, "angle_from_the_leaving_atom": 89}, {"atoms": "Si2–O4", "group": "O(O)", "length_ang": 1.799, "bond_order": 0.47, "charge": -0.56, "hydrogen_bonds_accepted": 0, "angle_from_the_leaving_atom": 64}, {"atoms": "Si2–H16", "group": "H", "length_ang": 1.494, "bond_order": 0.89, "charge": -0.2, "angle_from_the_leaving_atom": 128}, {"atoms": "Si2–H17", "group": "H", "length_ang": 1.49, "bond_order": 0.91, "charge": -0.18, "angle_from_the_leaving_atom": 118}], "other_changing_bonds": [{"atoms": "H3–O4", "length_ang": 1.79, "bond_order": 0.17}, {"atoms": "O4–O5", "length_ang": 1.66, "bond_order": 0.7}]}, {"point": "the products' complex", "molecules": "C₂H₄O₂ + GeSiH₆O + HF + 3 H₂O", "free_energy_at_25_C_kJ_per_mol": {"ωB97M-V": -395.3, "PBE0-D3(BJ)": -393.4, "r²SCAN-D4": -387.4, "LC-ωPBE-D3(BJ)": -400.1, "ωB97M-V in C-PCM": -389.9}, "energy_without_thermal_terms_by_ωB97M-V_kJ_per_mol": -456.5, "centre": "Si2", "centre's_charge": 0.89, "centre's_neighbours": [{"atoms": "Si2–H3", "group": "H(O), which leaves", "length_ang": 2.937, "bond_order": 0, "charge": 0.39}, {"atoms": "Si2–Ge1", "group": "GeH₃", "length_ang": 2.397, "bond_order": 0.96, "charge": 0.18}, {"atoms": "Si2–O10", "group": "OH", "length_ang": 1.668, "bond_order": 0.74, "charge": -0.89, "hydrogen_bonds_accepted": 0}, {"atoms": "Si2–H16", "group": "H", "length_ang": 1.484, "bond_order": 0.92, "charge": -0.17}, {"atoms": "Si2–H17", "group": "H", "length_ang": 1.487, "bond_order": 0.91, "charge": -0.17}]}], "barrier": {"at_25_C_kJ_per_mol": {"ωB97M-V": 139.6, "PBE0-D3(BJ)": 121.3, "r²SCAN-D4": 96.5, "LC-ωPBE-D3(BJ)": 158.2, "ωB97M-V in C-PCM": 146.8}, "range_over_the_methods_kJ_per_mol": 61.7, "that_range_as_percent_of_ωB97M-V's_barrier": 44, "by_ωB97M-V_it_runs": "from the separate reactants to saddle 1", "its_parts_by_ωB97M-V_kJ_per_mol": {"energy_in_a_vacuum": 115.3, "the_continuum": -22.1, "zero_point_energy": -0.6, "thermal_enthalpy": 1.3, "minus_T_times_entropy": 45.8}, "the_same_rise_by_the_structures'_B3LYP-D4_kJ_per_mol": 125.6}, "rates": [{"celsius": 25, "barrier_by_ωB97M-V_kJ_per_mol": 139.6, "log10_of_the_rate_per_second_with_1_mol_per_L_of_etchant_with_its_parts_together": {"ωB97M-V": -11.7, "PBE0-D3(BJ)": -8.5, "r²SCAN-D4": -4.1, "LC-ωPBE-D3(BJ)": -14.9, "ωB97M-V in C-PCM": -12.9}}, {"celsius": 80, "barrier_by_ωB97M-V_kJ_per_mol": 148.6, "log10_of_the_rate_per_second_with_1_mol_per_L_of_etchant_with_its_parts_together": {"ωB97M-V": -9.1, "PBE0-D3(BJ)": -6.4, "r²SCAN-D4": -2.7, "LC-ωPBE-D3(BJ)": -11.9, "ωB97M-V in C-PCM": -10.2}}], "another_path": {"mechanism": "oxidation in one step", "points": ["the reactants' complex", {"point": "saddle 2", "what": "Between the two ends of its descents, Si2–O4 forms, H3–O4 forms, Si2–H3 breaks, O4–O5 breaks, H18 moves from F9 to O12, H23 moves from O10 to F9, H24 moves from O4 to O10 and H25 moves from O12 to O8.", "unstable_mode_per_cm": "599i", "that_mode_mostly_changes": ["H3–O4", "O4–O5"], "free_energy_at_25_C_kJ_per_mol": {"ωB97M-V": 139.8, "PBE0-D3(BJ)": 114.1, "r²SCAN-D4": 80.5, "LC-ωPBE-D3(BJ)": 156.0, "ωB97M-V in C-PCM": 148.4}, "energy_without_thermal_terms_by_ωB97M-V_kJ_per_mol": 99.1, "centre": "Si2", "centre's_charge": 0.71, "centre's_neighbours": [{"atoms": "Si2–H3", "group": "H, which leaves", "length_ang": 1.561, "bond_order": 0.65, "charge": -0.12}, {"atoms": "Si2–Ge1", "group": "GeH₃", "length_ang": 2.467, "bond_order": 0.84, "charge": 0.1, "angle_from_the_leaving_atom": 90}, {"atoms": "Si2–O4", "group": "O(O)", "length_ang": 1.821, "bond_order": 0.44, "charge": -0.52, "hydrogen_bonds_accepted": 1, "angle_from_the_leaving_atom": 62}, {"atoms": "Si2–H16", "group": "H", "length_ang": 1.489, "bond_order": 0.91, "charge": -0.18, "angle_from_the_leaving_atom": 121}, {"atoms": "Si2–H17", "group": "H", "length_ang": 1.489, "bond_order": 0.91, "charge": -0.18, "angle_from_the_leaving_atom": 123}], "other_changing_bonds": [{"atoms": "H3–O4", "length_ang": 1.75, "bond_order": 0.19}, {"atoms": "O4–O5", "length_ang": 1.694, "bond_order": 0.67}, {"atoms": "O4–H24", "length_ang": 1.514, "bond_order": 0.19}, {"atoms": "F9–H18", "length_ang": 1.085, "bond_order": 0.47}, {"atoms": "O10–H24", "length_ang": 1.036, "bond_order": 0.64}, {"atoms": "O12–H18", "length_ang": 1.281, "bond_order": 0.36}]}, "the products' complex"], "barrier_at_25_C_kJ_per_mol": {"ωB97M-V": 139.8, "PBE0-D3(BJ)": 114.1, "r²SCAN-D4": 80.5, "LC-ωPBE-D3(BJ)": 156.0, "ωB97M-V in C-PCM": 148.4}}, "rival_saddles": [{"between_the_same_states_as": "saddle 2", "point": "saddle 3", "what": "Between the two ends of its descents, Si2–O4 forms, H3–O4 forms, Si2–H3 breaks, O4–O5 breaks and H18 moves from O4 to F9.", "unstable_mode_per_cm": "788i", "that_mode_mostly_changes": ["H3–O4", "Si2–H3"], "free_energy_at_25_C_kJ_per_mol": {"ωB97M-V": 150.8, "PBE0-D3(BJ)": 118.7, "r²SCAN-D4": 81.0, "LC-ωPBE-D3(BJ)": 169.7, "ωB97M-V in C-PCM": 156.3}, "energy_without_thermal_terms_by_ωB97M-V_kJ_per_mol": 112.4, "centre": "Si2", "centre's_charge": 0.5, "centre's_neighbours": [{"atoms": "Si2–H3", "group": "H, which leaves", "length_ang": 1.588, "bond_order": 0.62, "charge": -0.0}, {"atoms": "Si2–Ge1", "group": "GeH₃", "length_ang": 2.39, "bond_order": 0.99, "charge": 0.25, "angle_from_the_leaving_atom": 108}, {"atoms": "Si2–O4", "group": "OH(O)", "length_ang": 2.831, "bond_order": 0.13, "charge": -0.43, "hydrogen_bonds_accepted": 0, "angle_from_the_leaving_atom": 15}, {"atoms": "Si2–H16", "group": "H", "length_ang": 1.482, "bond_order": 0.96, "charge": -0.12, "angle_from_the_leaving_atom": 107}, {"atoms": "Si2–H17", "group": "H", "length_ang": 1.486, "bond_order": 0.95, "charge": -0.11, "angle_from_the_leaving_atom": 104}], "other_changing_bonds": [{"atoms": "H3–O4", "length_ang": 1.363, "bond_order": 0.31}, {"atoms": "O4–O5", "length_ang": 1.774, "bond_order": 0.57}, {"atoms": "O4–H18", "length_ang": 1.022, "bond_order": 0.67}], "other_imaginary_modes_counted_as_real_per_cm": ["7i"]}], "net_reaction": {"about": "That bond's reaction with the neutral reagent, between separate molecules in the continuum with no explicit water, each at 1 mol/L but for water, which is pure. The path's own products may differ from these, as by taking up water. Against eight measured equilibria, ωB97M-V's net reactions are 28 kJ/mol (109%) too favourable for the four in which HF replaces a borate's OH, and 6 (47%) off on average for the rest.", "smiles": "CC(=O)OO + [SiH3][GeH3] >> CC(=O)O + O[SiH2][GeH3]", "free_energy_at_25_C_kJ_per_mol": {"ωB97M-V": -410.6, "PBE0-D3(BJ)": -401.9, "r²SCAN-D4": -397.0, "LC-ωPBE-D3(BJ)": -412.1, "CCSD(T)": -419.7, "ωB97M-V in C-PCM": -406.1}, "energy_without_thermal_terms_by_ωB97M-V_kJ_per_mol": -419.2}, "starts_in_the_search": 10410, "series": ["Si–H, with H or GeH₃ on the centre, in which what changes is the number of GeH₃ groups on the centre", "Si(GeH₃)–H, with H or OH on the centre, in which what changes is the number of OH groups on the centre", "Si(GeH₃)–H, with H or F on the centre, in which what changes is the number of F groups on the centre", "SiH₂(GeH₃)–H with each etchant"], "structures_ang": {"the separate cluster": ["Si -0.064 -1.006 -0.659", "Ge 0.063 0.990 0.649", "H -1.444 -1.201 -1.174", "H 0.865 -0.924 -1.816", "H 0.305 -2.189 0.162", "H -0.323 2.220 -0.197", "H 1.495 1.201 1.182", "H -0.896 0.911 1.854"], "the reactants' complex": ["Ge 2.285 -0.326 -2.089", "Si 1.092 -2.385 -1.884", "H 1.430 -3.259 -3.039", "O -0.104 1.802 0.839", "O 0.849 1.051 1.587", "C 0.684 -0.290 1.501", "C 1.806 -1.000 2.190", "O -0.243 -0.821 0.925", "F -3.990 0.937 0.671", "O -0.891 1.804 -1.911", "O -2.355 -0.123 -0.703", "O -2.190 2.029 2.385", "H 2.198 0.533 -0.816", "H 1.716 0.503 -3.262", "H 3.775 -0.600 -2.382", "H 1.472 -3.096 -0.637", "H -0.373 -2.156 -1.888", "H -0.897 1.885 1.473", "H 1.397 -1.847 2.757", "H 2.377 -0.331 2.846", "H 2.473 -1.396 1.408", "H -3.281 0.470 0.046", "H -0.269 1.488 -2.585", "H -0.369 1.849 -1.086", "H -1.924 0.560 -1.282", "H -1.627 -0.389 -0.095", "H -2.920 1.636 1.854", "H -2.123 1.471 3.177"], "held point 1": ["Ge -2.155 0.937 -3.823", "Si -1.377 0.693 -1.478", "H -0.251 1.662 -1.596", "O -0.568 0.616 0.383", "O -1.266 -0.298 1.246", "C -0.586 -1.390 1.542", "C -1.343 -2.316 2.439", "O 0.554 -1.608 1.124", "F 1.877 -3.646 1.704", "O 0.932 2.223 1.812", "O 3.060 1.689 0.666", "O 2.380 -0.410 -0.556", "H -2.586 2.379 -4.248", "H -1.111 0.551 -4.923", "H -3.400 0.073 -4.210", "H -2.656 1.117 -0.850", "H -1.138 -0.773 -1.555", "H 1.620 -0.755 -0.029", "H -2.339 -1.926 2.679", "H -0.760 -2.459 3.362", "H -1.429 -3.292 1.938", "H 1.333 -2.862 1.496", "H 0.634 3.139 1.695", "H 0.285 1.649 1.296", "H 3.309 2.388 0.036", "H 2.157 1.993 1.169", "H 2.809 0.834 0.115", "H 2.016 -0.207 -1.433"], "intermediate 1": ["Ge -2.155 0.937 -3.823", "Si -1.377 0.693 -1.478", "H -0.251 1.662 -1.596", "O -0.568 0.616 0.383", "O -1.266 -0.298 1.246", "C -0.586 -1.390 1.542", "C -1.343 -2.316 2.439", "O 0.554 -1.608 1.124", "F 1.877 -3.646 1.704", "O 0.932 2.223 1.812", "O 3.060 1.689 0.666", "O 2.380 -0.410 -0.556", "H -2.586 2.379 -4.248", "H -1.111 0.551 -4.923", "H -3.400 0.073 -4.210", "H -2.656 1.117 -0.850", "H -1.138 -0.773 -1.555", "H 1.620 -0.755 -0.029", "H -2.339 -1.926 2.679", "H -0.760 -2.459 3.362", "H -1.429 -3.292 1.938", "H 1.333 -2.862 1.496", "H 0.634 3.139 1.695", "H 0.285 1.649 1.296", "H 3.309 2.388 0.036", "H 2.157 1.993 1.169", "H 2.809 0.834 0.115", "H 2.016 -0.207 -1.433"], "saddle 1": ["Ge 3.456 2.403 -0.900", "Si 2.183 0.289 -1.135", "H 2.575 -0.087 0.321", "O 1.409 -1.191 -0.469", "O 0.387 -2.023 -1.479", "C -0.847 -1.947 -1.118", "C -1.813 -2.694 -1.994", "O -1.238 -1.309 -0.117", "F -3.535 -1.185 0.720", "O -0.254 0.104 1.859", "O -2.543 0.056 3.003", "O 0.208 2.553 1.250", "H 2.915 3.305 0.259", "H 4.966 2.239 -0.548", "H 3.444 3.352 -2.140", "H 0.924 0.929 -1.622", "H 2.963 -0.309 -2.254", "H -2.625 -1.268 0.318", "H -1.307 -3.177 -2.838", "H -2.570 -1.984 -2.360", "H -2.325 -3.449 -1.378", "H -3.074 -0.408 2.323", "H -0.422 -0.436 1.026", "H -1.145 0.100 2.377", "H 1.142 2.775 1.090", "H -2.578 -0.512 3.790", "H -0.249 2.801 0.430", "H -0.047 1.072 1.587"], "the products' complex": ["Ge 2.721 -0.345 0.961", "Si 0.828 0.751 1.941", "H -1.567 1.517 0.423", "O -2.479 1.238 0.149", "O -2.205 -1.470 0.162", "C -1.097 -2.009 0.127", "C -0.733 -3.200 0.964", "O -0.119 -1.591 -0.648", "F -2.740 1.808 -2.155", "O 0.085 1.788 0.866", "O -0.414 0.296 -2.397", "O 1.351 2.257 -1.473", "H 4.040 0.267 1.481", "H 2.724 -1.845 1.320", "H 2.713 -0.214 -0.574", "H -0.197 -0.234 2.367", "H 1.246 1.517 3.145", "H -2.648 1.591 -1.136", "H 0.161 -2.962 1.561", "H -1.563 -3.480 1.622", "H -0.472 -4.042 0.305", "H -1.265 0.777 -2.436", "H 0.567 2.023 0.031", "H -2.430 0.250 0.135", "H -0.362 -0.817 -1.267", "H 0.243 0.984 -2.147", "H 2.288 2.002 -1.462", "H 1.325 3.145 -1.863"], "saddle 2": ["Ge 3.198 -2.159 2.746", "Si 1.369 -0.757 1.866", "H 1.634 -1.309 0.431", "O 0.292 -0.188 0.513", "O -0.922 0.947 0.841", "C -2.020 0.701 0.188", "C -3.102 1.725 0.440", "O -2.200 -0.248 -0.584", "F 0.651 -0.960 -3.250", "O 1.058 0.983 -1.614", "O -0.667 2.837 -2.055", "O -0.735 -2.117 -1.723", "H 3.432 -2.005 4.279", "H 4.581 -1.865 2.096", "H 2.978 -3.684 2.526", "H 1.885 0.573 2.292", "H 0.274 -1.250 2.746", "H 0.021 -1.517 -2.565", "H -4.039 1.200 0.676", "H -3.252 2.291 -0.493", "H -2.839 2.418 1.248", "H -1.548 2.458 -2.212", "H 0.948 0.287 -2.330", "H 0.803 0.514 -0.726", "H -1.215 -1.408 -1.198", "H 0.363 1.720 -1.786", "H -0.171 -2.583 -1.085", "H -0.777 3.395 -1.267"], "saddle 3": ["Ge -2.460 1.158 -2.907", "Si -0.088 1.383 -3.097", "H 0.526 1.239 -1.641", "O 1.430 0.611 -0.836", "O 2.539 -0.105 0.348", "C 2.074 -0.093 1.559", "C 3.042 -0.662 2.574", "O 0.958 0.321 1.899", "F 0.262 -1.585 -1.328", "O -1.328 1.221 0.637", "O -1.605 -1.334 0.099", "O -0.676 -1.945 2.496", "H -3.014 2.253 -1.980", "H -3.071 1.321 -4.313", "H -2.813 -0.230 -2.353", "H 0.552 0.346 -3.940", "H 0.359 2.732 -3.530", "H 1.018 -0.303 -1.037", "H 3.267 0.126 3.309", "H 3.971 -1.019 2.114", "H 2.539 -1.489 3.099", "H -0.728 -1.488 -0.592", "H -0.452 1.030 1.049", "H -1.892 1.527 1.363", "H -1.327 -1.680 1.002", "H -1.646 -0.336 0.240", "H -0.116 -1.143 2.551", "H -1.320 -1.858 3.217"]}, "run_times": ["search by a learned potential (OrbMol-v2) plus a model of solvation, 2 runs (28 atoms): 279 to 698 s each on 32 vCPUs (AMD EPYC).", "convergence of saddles, with the descents to their ends, by B3LYP-D4 in C-PCM water, in PySCF, 3 runs (28 atoms): 1,155 to 1,274 s each on 8 vCPUs (AMD EPYC, Intel Xeon).", "relaxation of the lowest candidates by B3LYP-D4 in C-PCM water, in PySCF, 4 runs (28 atoms): 107 to 573 s each on 8 vCPUs (AMD EPYC, Intel Xeon).", "vibrations by B3LYP-D4 in C-PCM water, in PySCF, 9 runs (20 to 28 atoms): 291 to 1,195 s each on 16 vCPUs (AMD EPYC, Intel Xeon).", "def2-TZVPD single points in PySCF, in four functionals in SMD water, and in ωB97M-V also in C-PCM and a vacuum, 13 runs (8 to 28 atoms): 44 to 1,479 s each on 4 vCPUs (AMD EPYC, Intel Xeon).", "search by a learned potential (OrbMol-v2) plus a model of solvation, 3 runs (20 to 28 atoms): 445 to 1,059 s each on 16 vCPUs (AMD EPYC).", "relaxed scan of a bond by B3LYP-D4 in C-PCM water, in PySCF (28 atoms): 470 s on 8 vCPUs (Intel Xeon).", "search by a learned potential (OrbMol-v2) plus a model of solvation, 4 runs (8 to 9 atoms): 20 to 279 s each on 4 vCPUs (AMD EPYC).", "relaxation of the lowest candidates by B3LYP-D4 in C-PCM water, in PySCF, 6 runs (8 to 20 atoms): 14 to 468 s each on 4 vCPUs (AMD EPYC).", "vibrations by B3LYP-D4 in C-PCM water, in PySCF, 4 runs (8 to 9 atoms): 50 to 129 s each on 4 vCPUs (AMD EPYC)."]}